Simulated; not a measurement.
{"formula": "BaAg2SiTeSe3", "space_group": "P1", "property": "spin–orbit splittings at the band edges", "method": {"name": "r²SCAN with spin–orbit coupling", "program": "dft", "known_error": "In our tests on 11 semiconductors with no atom heavier than tellurium, r²SCAN's split-off energies were typically 5% under the measured ones (in Carrier and Wei, arXiv:cond-mat/0403409), while its gaps are usually too narrow, and its spin splittings have had only one test against measurement (Sakano et al., arXiv:1205.3005)."}, "notes": ["The bands, and so the gap, were made self-consistent with spin–orbit coupling, with no atom moved.", "Coordinates of k are in the reciprocal axes of the conventional cell.", "The remaining notes are on the crystal's structure and ground state.", "r²SCAN+rVV10 puts Cu's and Ag's filled d levels too high, so such a compound's gap is typically 0.6 to 1.1 eV too narrow, and can close."], "values": {"r²SCAN_gap_without_the_coupling_eV": 0.73, "r²SCAN_gap_with_the_coupling_eV": 0.73, "valence_top_at": "zone-boundary point k = (0.5, 0.5, −0.5)", "conduction_bottom_at": "zone-boundary point k = (0.5, 0.5, −0.5)", "valence_spin_splitting_meV": 0, "valence_spin_splitting_coefficient_α_eV_Å": 0.1, "conduction_spin_splitting_meV": 0, "conduction_spin_splitting_coefficient_α_eV_Å": 0.09}, "structure": {"cell": {"a": 6.486, "b": 6.527, "c": 6.603, "alpha": 112.45, "beta": 113.89, "gamma": 100.4}, "sites": [["Ag", "1a", 0, 0, 0], ["Ag", "1a", 0.3846, 0.3573, 0.0105], ["Ba", "1a", 0.1792, 0.6834, 0.4757], ["Si", "1a", 0.7183, 0.2119, 0.5235], ["Te", "1a", 0.3687, 0.8452, 0.1122], ["Se", "1a", 0.0603, 0.1792, 0.5204], ["Se", "1a", 0.6696, 0.544, 0.5099], ["Se", "1a", 0.7223, 0.2203, 0.874]], "relaxed_in": "r²SCAN+rVV10", "starting_structure": "a calculated one from the Open Quantum Materials Database"}, "ground_state": {"method": "r²SCAN+rVV10", "program": "dft", "energy_above_hull_meV_per_atom": 42, "magnetic_order": "none"}, "notes_on_the_results": {"notes": ["Without the coupling, neither edge is a threefold level that lies clear of the other bands, so no split-off energy is given.", "Spins at the valence edge: the band's two branches lie within 1 meV of each other. Near the zone-boundary point k = (0.5, 0.5, −0.5) they part by 2αk, with a linear coefficient α of 0.10 eV Å roughly along [2 1 −3] and next to nothing across it. The spins keep mostly to one axis, roughly along [3 3 2]. Their component along it makes up 98% of their squared length, with each direction of k weighted by its splitting squared. Rashba's pattern makes up 47% of the spins' squared length, with the same weights.", "Spins at the conduction edge: the band's two branches lie within 1 meV of each other. Near the zone-boundary point k = (0.5, 0.5, −0.5) they part by 2αk, with a linear coefficient α of 0.09 eV Å roughly along [0 2 3], 0.06 roughly along [1 −3 2], and next to nothing at right angles to both. The spins mix Rashba's pattern with a radial one. Their component along any one axis makes up at most 71% of their squared length, with each direction of k weighted by its splitting squared. Rashba's pattern makes up 33% of the spins' squared length, with the same weights."]}, "run_times": {"this_property": ["r²SCAN single point, 2 runs (8 atoms): 19 s (4×4×4 k-mesh) and 48 s (180 k-points) on 4 vCPUs (AMD EPYC).", "r²SCAN single point with band energies (8 atoms, 5×5×5 k-mesh, bands at 322 k-points): 23 s on 16 vCPUs (AMD EPYC).", "r²SCAN single point with band energies, 2 runs (8 atoms, 5×5×5 k-mesh): 30 s (bands at 24 k-points) and 30 s (bands at 30 k-points) on 4 vCPUs (AMD EPYC).", "r²SCAN+SOC single point with band energies (8 atoms, 80 k-points, with a search for the band edges over many further k-points): 87 s on 16 vCPUs (AMD EPYC).", "Together these used 38 vCPU-minutes."]}}